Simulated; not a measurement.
{"material": "amorphous Ca₀.₈Hf₀.₂O₁.₂ on GaN", "family": "amorphous insulators on GaN and silicon carbide", "design": {"channel": "GaN", "host": "Ca", "guest": "Hf", "share": 0.2, "nitrogen": 0}, "what": "one periodic stack of partly crystallised Ca₀.₈Hf₀.₂O₁.₂ and GaN(0001), with two interfaces", "formula": "Ca40Ga120Hf10H18N120O69", "method": "Quenched from the melt with the learned potential PET-MAD, and partly relaxed in r²SCAN with the channel's inner planes held. The barriers use this stack's line-up, HSE06 edges for the channel, and dielectric-dependent PBE0 edges for the vibrating glass. The channel is two mirrored halves, whose backs are capped with hydrogen and face each other across a gap.", "check_against_measurements": {"summary": "Barriers for holes were compared with 18 photoemission values from three groups, mostly of simple oxides on GaN. A change of insulator within one group's values was 0.63 eV off, against 1.03 eV for predicting no change, but among the metal oxides alone it was hardly better than predicting no change. Barriers for electrons failed the same check (1.6 eV off, no better than no change), and oxynitrides, the interface's own dipole and the other properties are unchecked.", "properties": {"barrier for holes": {"bar": "missed, with an error in a change of 0.63 eV, where 0.5 was allowed and predicting no change gives 1.03", "least_change_taken_as_resolved": "0.65 eV"}}, "failed": {"barrier for electrons": "an error in a change of 1.63 eV, against a bar of 0.50 and 1.60 for predicting no change"}}, "known_limit": "Against 12 measured cases on GaN and SiC, ten of this method's conduction edges were within about 0.8 eV, as often high as low. MgO's was about 3 eV too low, and that of an oxide of Al and Ti 1.5 eV too high. So a change in the barrier for electrons between insulators was no better than predicting none.", "caveats": ["By our own rule, a cell is partly crystallised if its cations' strongest Bragg peak is over half a perfect crystal's. Glassy ones have 0.15 to 0.4 of it, and some lie between.", "The hybrid's gaps of these glasses can miss those of real films by about 2 eV either way. Silica's is 9.9 eV against a measured 8.9 (Afanas'ev and Stesmans, 2000), and MgO's barriers on GaN are 2.3 eV for holes and 0.1 for electrons, against a measured 1.2 and 2.8 (Supardan and colleagues, 2019)."], "quench_ps": 13.8, "partly_crystallised": true, "strongest_bragg_peak_of_the_cations": 0.55, "barriers_ev": {"electrons": 1.64, "holes": 0.431}, "r2scan_gap_at_one_k_point_ev": 1.829, "largest_force_left_ev_angstrom": 0.182, "structure_from_learned_potential": {"lattice_angstrom": [[9.567, 5.524, 0.0], [-9.567, 5.524, 0.0], [0.0, 0.0, 48.307]], "sites_fractional": [["Ga", 0.0002, 0.5011, 0.5712], ["Ga", 0.1646, 0.8383, 0.5814], ["Ga", 0.9925, 0.9991, 0.5835], ["Ga", 0.1684, 0.3346, 0.5813], ["Ga", 0.328, 0.664, 0.5826], ["Ga", 0.3327, 0.1717, 0.5816], ["Ga", 0.4952, 0.5066, 0.5814], ["Ga", 0.6695, 0.8379, 0.5727], ["Ga", 0.4953, 0.003, 0.5827], ["Ga", 0.6606, 0.3324, 0.582], ["Ga", 0.8326, 0.664, 0.5814], ["Ga", 0.8322, 0.1782, 0.5847], ["N", 0.1673, 0.6717, 0.5675], ["N", 0.3322, 0.0029, 0.5675], ["N", 0.1614, 0.1643, 0.5685], ["N", 0.3296, 0.5025, 0.5668], ["N", 0.4969, 0.8332, 0.569], ["N", 0.4986, 0.3406, 0.568], ["N", 0.6678, 0.6687, 0.5673], ["N", 0.8321, 0.0107, 0.5678], ["N", 0.6635, 0.1665, 0.5685], ["N", 0.8302, 0.497, 0.5664], ["N", 0.9955, 0.8341, 0.568], ["N", 0.0007, 0.3332, 0.5671], ["Ga", 0.1694, 0.67, 0.5263], ["Ga", 0.3336, 0.0011, 0.5275], ["Ga", 0.1663, 0.1658, 0.5279], ["Ga", 0.3328, 0.5, 0.5271], ["Ga", 0.4976, 0.8338, 0.5269], ["Ga", 0.4995, 0.3338, 0.5276], ["Ga", 0.6666, 0.6646, 0.5263], ["Ga", 0.8363, 0.0041, 0.5268], ["Ga", 0.6666, 0.1665, 0.5281], ["Ga", 0.8303, 0.4992, 0.5259], ["Ga", 0.9996, 0.834, 0.5278], ["Ga", 0.0001, 0.3303, 0.5263], ["N", 0.0, 0.5, 0.5138], ["N", 0.1667, 0.8333, 0.5138], ["N", 0.0, 0.0, 0.5138], ["N", 0.1667, 0.3333, 0.5138], ["N", 0.3333, 0.6667, 0.5138], ["N", 0.3333, 0.1667, 0.5138], ["N", 0.5, 0.5, 0.5138], ["N", 0.6667, 0.8333, 0.5138], ["N", 0.5, 0.0, 0.5138], ["N", 0.6667, 0.3333, 0.5138], ["N", 0.8333, 0.6667, 0.5138], ["N", 0.8333, 0.1667, 0.5138], ["Ga", 0.0, 0.5, 0.4733], ["Ga", 0.1667, 0.8333, 0.4733], ["Ga", 0.0, 0.0, 0.4733], ["Ga", 0.1667, 0.3333, 0.4733], ["Ga", 0.3333, 0.6667, 0.4733], ["Ga", 0.3333, 0.1667, 0.4733], ["Ga", 0.5, 0.5, 0.4733], ["Ga", 0.6667, 0.8333, 0.4733], ["Ga", 0.5, 0.0, 0.4733], ["Ga", 0.6667, 0.3333, 0.4733], ["Ga", 0.8333, 0.6667, 0.4733], ["Ga", 0.8333, 0.1667, 0.4733], ["N", 0.1667, 0.6667, 0.46], ["N", 0.3333, 1.0, 0.46], ["N", 0.1667, 0.1667, 0.46], ["N", 0.3333, 0.5, 0.46], ["N", 0.5, 0.8333, 0.46], ["N", 0.5, 0.3333, 0.46], ["N", 0.6667, 0.6667, 0.46], ["N", 0.8333, 1.0, 0.46], ["N", 0.6667, 0.1667, 0.46], ["N", 0.8333, 0.5, 0.46], ["N", 0.0, 0.8333, 0.46], ["N", 1.0, 0.3333, 0.46], ["Ga", 0.1667, 0.6667, 0.4195], ["Ga", 0.3333, 1.0, 0.4195], ["Ga", 0.1667, 0.1667, 0.4195], ["Ga", 0.3333, 0.5, 0.4195], ["Ga", 0.5, 0.8333, 0.4195], ["Ga", 0.5, 0.3333, 0.4195], ["Ga", 0.6667, 0.6667, 0.4195], ["Ga", 0.8333, 1.0, 0.4195], ["Ga", 0.6667, 0.1667, 0.4195], ["Ga", 0.8333, 0.5, 0.4195], ["Ga", 0.0, 0.8333, 0.4195], ["Ga", 1.0, 0.3333, 0.4195], ["N", 0.0, 0.5, 0.4063], ["N", 0.1667, 0.8333, 0.4063], ["N", 0.0, 0.0, 0.4063], ["N", 0.1667, 0.3333, 0.4063], ["N", 0.3333, 0.6667, 0.4063], ["N", 0.3333, 0.1667, 0.4063], ["N", 0.5, 0.5, 0.4063], ["N", 0.6667, 0.8333, 0.4063], ["N", 0.5, 0.0, 0.4063], ["N", 0.6667, 0.3333, 0.4063], ["N", 0.8333, 0.6667, 0.4063], ["N", 0.8333, 0.1667, 0.4063], ["Ga", 0.0, 0.5, 0.3658], ["Ga", 0.1667, 0.8333, 0.3658], ["Ga", 0.0, 0.0, 0.3658], ["Ga", 0.1667, 0.3333, 0.3658], ["Ga", 0.3333, 0.6667, 0.3658], ["Ga", 0.3333, 0.1667, 0.3658], ["Ga", 0.5, 0.5, 0.3658], ["Ga", 0.6667, 0.8333, 0.3658], ["Ga", 0.5, 0.0, 0.3658], ["Ga", 0.6667, 0.3333, 0.3658], ["Ga", 0.8333, 0.6667, 0.3658], ["Ga", 0.8333, 0.1667, 0.3658], ["N", 0.1667, 0.6667, 0.3525], ["N", 0.3333, 1.0, 0.3525], ["N", 0.1667, 0.1667, 0.3525], ["N", 0.3333, 0.5, 0.3525], ["N", 0.5, 0.8333, 0.3525], ["N", 0.5, 0.3333, 0.3525], ["N", 0.6667, 0.6667, 0.3525], ["N", 0.8333, 1.0, 0.3525], ["N", 0.6667, 0.1667, 0.3525], ["N", 0.8333, 0.5, 0.3525], ["N", 0.0, 0.8333, 0.3525], ["N", 1.0, 0.3333, 0.3525], ["H", 0.3333, 1.0, 0.3314], ["H", 0.1667, 0.1667, 0.3314], ["H", 0.3333, 0.5, 0.3314], ["H", 0.5, 0.8333, 0.3314], ["H", 0.6667, 0.6667, 0.3314], ["H", 0.6667, 0.1667, 0.3314], ["H", 0.8333, 0.5, 0.3314], ["H", 0.0, 0.8333, 0.3314], ["H", 1.0, 0.3333, 0.3314], ["Ga", 0.003, 0.503, 0.008], ["Ga", 0.1754, 0.8475, 0.9963], ["Ga", 0.9898, 0.9884, 0.9973], ["Ga", 0.1711, 0.3266, 0.9974], ["Ga", 0.3228, 0.6537, 0.9969], ["Ga", 0.344, 0.169, 0.0001], ["Ga", 0.508, 0.5097, 0.9982], ["Ga", 0.6672, 0.8357, 0.0082], ["Ga", 0.5009, 0.9896, 0.9971], ["Ga", 0.6618, 0.3286, 0.0072], ["Ga", 0.8418, 0.6639, 0.9975], ["Ga", 0.8383, 0.1749, 0.997], ["N", 0.168, 0.6746, 0.0125], ["N", 0.3429, 0.0009, 0.0131], ["N", 0.1653, 0.1565, 0.0113], ["N", 0.3347, 0.4956, 0.0122], ["N", 0.4914, 0.8201, 0.0137], ["N", 0.5037, 0.3436, 0.0147], ["N", 0.6781, 0.6715, 0.0132], ["N", 0.8339, 0.0078, 0.0134], ["N", 0.6662, 0.1625, 0.0122], ["N", 0.8315, 0.4949, 0.015], ["N", 0.0033, 0.8312, 0.0122], ["N", 0.0065, 0.3356, 0.0131], ["Ga", 0.17, 0.6713, 0.0538], ["Ga", 0.3343, 0.9997, 0.0531], ["Ga", 0.1663, 0.165, 0.0524], ["Ga", 0.3333, 0.4995, 0.0526], ["Ga", 0.4965, 0.8315, 0.0542], ["Ga", 0.4983, 0.3345, 0.0548], ["Ga", 0.6679, 0.6648, 0.0541], ["Ga", 0.8363, 0.0031, 0.0542], ["Ga", 0.6664, 0.1634, 0.0537], ["Ga", 0.8329, 0.501, 0.0556], ["Ga", 0.0014, 0.8335, 0.0526], ["Ga", 0.0013, 0.3315, 0.054], ["N", 0.0, 0.5, 0.067], ["N", 0.1667, 0.8333, 0.067], ["N", 0.0, 0.0, 0.067], ["N", 0.1667, 0.3333, 0.067], ["N", 0.3333, 0.6667, 0.067], ["N", 0.3333, 0.1667, 0.067], ["N", 0.5, 0.5, 0.067], ["N", 0.6667, 0.8333, 0.067], ["N", 0.5, 0.0, 0.067], ["N", 0.6667, 0.3333, 0.067], ["N", 0.8333, 0.6667, 0.067], ["N", 0.8333, 0.1667, 0.067], ["Ga", 0.0, 0.5, 0.1075], ["Ga", 0.1667, 0.8333, 0.1075], ["Ga", 0.0, 0.0, 0.1075], ["Ga", 0.1667, 0.3333, 0.1075], ["Ga", 0.3333, 0.6667, 0.1075], ["Ga", 0.3333, 0.1667, 0.1075], ["Ga", 0.5, 0.5, 0.1075], ["Ga", 0.6667, 0.8333, 0.1075], ["Ga", 0.5, 0.0, 0.1075], ["Ga", 0.6667, 0.3333, 0.1075], ["Ga", 0.8333, 0.6667, 0.1075], ["Ga", 0.8333, 0.1667, 0.1075], ["N", 0.1667, 0.6667, 0.1208], ["N", 0.3333, 1.0, 0.1208], ["N", 0.1667, 0.1667, 0.1208], ["N", 0.3333, 0.5, 0.1208], ["N", 0.5, 0.8333, 0.1208], ["N", 0.5, 0.3333, 0.1208], ["N", 0.6667, 0.6667, 0.1208], ["N", 0.8333, 1.0, 0.1208], ["N", 0.6667, 0.1667, 0.1208], ["N", 0.8333, 0.5, 0.1208], ["N", 0.0, 0.8333, 0.1208], ["N", 1.0, 0.3333, 0.1208], ["Ga", 0.1667, 0.6667, 0.1613], ["Ga", 0.3333, 1.0, 0.1613], ["Ga", 0.1667, 0.1667, 0.1613], ["Ga", 0.3333, 0.5, 0.1613], ["Ga", 0.5, 0.8333, 0.1613], ["Ga", 0.5, 0.3333, 0.1613], ["Ga", 0.6667, 0.6667, 0.1613], ["Ga", 0.8333, 1.0, 0.1613], ["Ga", 0.6667, 0.1667, 0.1613], ["Ga", 0.8333, 0.5, 0.1613], ["Ga", 0.0, 0.8333, 0.1613], ["Ga", 1.0, 0.3333, 0.1613], ["N", 0.0, 0.5, 0.1745], ["N", 0.1667, 0.8333, 0.1745], ["N", 0.0, 0.0, 0.1745], ["N", 0.1667, 0.3333, 0.1745], ["N", 0.3333, 0.6667, 0.1745], ["N", 0.3333, 0.1667, 0.1745], ["N", 0.5, 0.5, 0.1745], ["N", 0.6667, 0.8333, 0.1745], ["N", 0.5, 0.0, 0.1745], ["N", 0.6667, 0.3333, 0.1745], ["N", 0.8333, 0.6667, 0.1745], ["N", 0.8333, 0.1667, 0.1745], ["Ga", 0.0, 0.5, 0.2151], ["Ga", 0.1667, 0.8333, 0.2151], ["Ga", 0.0, 0.0, 0.2151], ["Ga", 0.1667, 0.3333, 0.2151], ["Ga", 0.3333, 0.6667, 0.2151], ["Ga", 0.3333, 0.1667, 0.2151], ["Ga", 0.5, 0.5, 0.2151], ["Ga", 0.6667, 0.8333, 0.2151], ["Ga", 0.5, 0.0, 0.2151], ["Ga", 0.6667, 0.3333, 0.2151], ["Ga", 0.8333, 0.6667, 0.2151], ["Ga", 0.8333, 0.1667, 0.2151], ["N", 0.1667, 0.6667, 0.2283], ["N", 0.3333, 1.0, 0.2283], ["N", 0.1667, 0.1667, 0.2283], ["N", 0.3333, 0.5, 0.2283], ["N", 0.5, 0.8333, 0.2283], ["N", 0.5, 0.3333, 0.2283], ["N", 0.6667, 0.6667, 0.2283], ["N", 0.8333, 1.0, 0.2283], ["N", 0.6667, 0.1667, 0.2283], ["N", 0.8333, 0.5, 0.2283], ["N", 0.0, 0.8333, 0.2283], ["N", 1.0, 0.3333, 0.2283], ["H", 0.3333, 1.0, 0.2494], ["H", 0.1667, 0.1667, 0.2494], ["H", 0.3333, 0.5, 0.2494], ["H", 0.5, 0.8333, 0.2494], ["H", 0.6667, 0.6667, 0.2494], ["H", 0.6667, 0.1667, 0.2494], ["H", 0.8333, 0.5, 0.2494], ["H", 0.0, 0.8333, 0.2494], ["H", 1.0, 0.3333, 0.2494], ["O", 0.18, 0.3464, 0.619], ["O", 0.5225, 0.2281, 0.7438], ["Hf", 0.6109, 0.1392, 0.7662], ["Ca", 0.8091, 0.9154, 0.6941], ["O", 0.2635, 0.1971, 0.7165], ["Ca", 0.1177, 0.6297, 0.8202], ["O", 0.8598, 0.2167, 0.9604], ["O", 0.1536, 0.2536, 0.7753], ["Ca", 0.8957, 0.2482, 0.8797], ["O", 0.984, 0.6428, 0.6703], ["O", 0.8135, 0.6105, 0.779], ["O", 0.4458, 0.6839, 0.9081], ["Ca", 0.9084, 0.5685, 0.8835], ["O", 0.0972, 0.3473, 0.9048], ["Ca", 0.1735, 0.9585, 0.708], ["Hf", 0.9611, 0.7924, 0.7616], ["Ca", 0.5547, 0.2397, 0.8821], ["O", 0.7683, 0.0051, 0.9099], ["Ca", 0.6534, 0.7978, 0.8833], ["O", 0.1474, 0.4192, 0.6715], ["Ca", 0.6469, 0.1623, 0.6479], ["O", 0.7957, 0.2175, 0.7467], ["O", 0.9894, 0.1529, 0.6986], ["O", 0.8564, 0.2284, 0.6216], ["O", 0.3454, 0.1756, 0.6192], ["O", 0.2604, 0.6091, 0.9611], ["O", 0.1455, 0.9911, 0.6642], ["Ca", 0.4872, 0.902, 0.7009], ["O", 0.2582, 0.8019, 0.7216], ["O", 0.9132, 0.9294, 0.9624], ["O", 0.1174, 0.7009, 0.9054], ["O", 0.4053, 0.4235, 0.6735], ["Hf", 0.5275, 0.6059, 0.7005], ["Hf", 0.4847, 0.2174, 0.8223], ["Ca", 0.0049, 0.174, 0.6448], ["Ca", 0.5919, 0.8313, 0.7646], ["Ca", 0.0419, 0.428, 0.9426], ["O", 0.4323, 0.0637, 0.6753], ["O", 0.3297, 0.1361, 0.8501], ["O", 0.4812, 0.9879, 0.6208], ["Ca", 0.8048, 0.5309, 0.8243], ["O", 0.4262, 0.2041, 0.9661], ["Ca", 0.2302, 0.4853, 0.7654], ["O", 0.9191, 0.5091, 0.7211], ["O", 0.0873, 0.3926, 0.7289], ["Hf", 0.2919, 0.8521, 0.7623], ["Ca", 0.2989, 0.1801, 0.7638], ["Ca", 0.4896, 0.5218, 0.8326], ["O", 0.1601, 0.3088, 0.9601], ["Ca", 0.254, 0.5862, 0.8785], ["Ca", 0.89, 0.4727, 0.6366], ["Ca", 0.2361, 0.2416, 0.8792], ["Hf", 0.3167, 0.5033, 0.6441], ["O", 0.5981, 0.4023, 0.846], ["Ca", 0.6696, 0.4804, 0.9343], ["Ca", 0.6665, 0.1138, 0.9321], ["O", 0.7217, 0.6833, 0.6747], ["O", 0.4096, 0.2954, 0.9118], ["Ca", 0.6881, 0.7907, 0.9419], ["Ca", 0.1333, 0.6001, 0.6991], ["O", 0.4293, 0.0388, 0.9116], ["Ca", 0.9528, 0.1433, 0.7558], ["Ca", 0.4874, 0.2729, 0.7002], ["O", 0.7633, 0.6906, 0.9107], ["Ca", 0.545, 0.8312, 0.6384], ["Ca", 0.3365, 0.8029, 0.9327], ["Ca", 0.4891, 0.9011, 0.825], ["O", 0.0917, 0.7046, 0.7755], ["O", 0.4165, 0.044, 0.7918], ["O", 0.7302, 0.3866, 0.6756], ["Hf", 0.3034, 0.0139, 0.6415], ["O", 0.4272, 0.6805, 0.6729], ["O", 0.6272, 0.5056, 0.7175], ["O", 0.9308, 0.141, 0.841], ["O", 0.294, 0.7633, 0.8487], ["Hf", 0.3212, 0.105, 0.932], ["O", 0.1365, 0.0422, 0.9128], ["Ca", 0.919, 0.4588, 0.765], ["O", 0.8808, 0.9119, 0.7735], ["O", 0.5028, 0.9553, 0.7461], ["Hf", 0.1957, 0.3277, 0.705], ["O", 0.6821, 0.9969, 0.6709], ["O", 0.6677, 0.3365, 0.6192], ["O", 0.2843, 0.4305, 0.8515], ["O", 0.689, 0.0266, 0.7929], ["O", 0.689, 0.3135, 0.7933], ["O", 0.9163, 0.4262, 0.8508], ["O", 0.1685, 0.9498, 0.7563], ["O", 0.9282, 0.7813, 0.7207], ["Ca", 0.9878, 0.1191, 0.9335], ["Hf", 0.825, 0.5841, 0.6979], ["Ca", 0.6089, 0.4405, 0.7634], ["Ca", 0.9654, 0.8111, 0.6429], ["O", 0.5299, 0.9469, 0.9623], ["O", 0.3611, 0.7319, 0.7822], ["O", 0.6183, 0.7715, 0.8367], ["O", 0.3634, 0.4993, 0.7264], ["O", 0.1642, 0.8461, 0.6189], ["Ca", 0.3498, 0.4756, 0.9349], ["Ca", 0.1932, 0.8741, 0.8678], ["Ca", 0.1265, 0.2971, 0.8192], ["O", 0.9887, 0.7153, 0.8453], ["O", 0.9435, 0.9808, 0.6197], ["O", 0.444, 0.35, 0.7975], ["O", 0.5423, 0.5553, 0.9614], ["O", 0.7542, 0.3417, 0.9091], ["O", 0.3224, 0.6596, 0.6204], ["Ca", 0.9978, 0.8026, 0.9335], ["O", 0.4888, 0.5435, 0.6184], ["O", 0.8577, 0.6156, 0.9625], ["Ca", 0.6159, 0.4812, 0.6426], ["O", 0.5919, 0.1357, 0.843], ["Ca", 0.8183, 0.9396, 0.8177], ["Ca", 0.8112, 0.2402, 0.8209], ["Ca", 0.8725, 0.2894, 0.7051], ["O", 0.6157, 0.7915, 0.72], ["O", 0.0414, 0.4201, 0.7966], ["O", 0.825, 0.6247, 0.6178], ["O", 0.2061, 0.9014, 0.9591]]}, "structure_after_r2scan": {"lattice_angstrom": [[9.567, 5.524, 0.0], [-9.567, 5.524, 0.0], [0.0, 0.0, 48.307]], "sites_fractional": [["Ga", 0.0006, 0.5003, 0.5718], ["Ga", 0.1653, 0.8374, 0.5817], ["Ga", 0.9933, 0.9978, 0.583], ["Ga", 0.1691, 0.3335, 0.5817], ["Ga", 0.3268, 0.6596, 0.5839], ["Ga", 0.3334, 0.1705, 0.5817], ["Ga", 0.4953, 0.5055, 0.5816], ["Ga", 0.67, 0.8365, 0.5734], ["Ga", 0.4951, 0.0006, 0.583], ["Ga", 0.6614, 0.3308, 0.5823], ["Ga", 0.834, 0.6629, 0.5813], ["Ga", 0.833, 0.1762, 0.585], ["N", 0.1682, 0.6706, 0.5679], ["N", 0.3327, 0.0021, 0.5676], ["N", 0.1627, 0.1639, 0.5684], ["N", 0.3296, 0.5007, 0.5669], ["N", 0.4963, 0.8303, 0.5694], ["N", 0.4993, 0.3396, 0.5681], ["N", 0.6685, 0.6675, 0.5673], ["N", 0.8323, 0.0091, 0.5677], ["N", 0.6638, 0.1647, 0.5687], ["N", 0.8305, 0.4954, 0.5663], ["N", 0.9968, 0.8329, 0.5678], ["N", 0.0014, 0.3325, 0.5674], ["Ga", 0.1696, 0.6701, 0.5268], ["Ga", 0.3337, 0.0011, 0.5277], ["Ga", 0.1666, 0.1659, 0.528], ["Ga", 0.3327, 0.4999, 0.5274], ["Ga", 0.4974, 0.8333, 0.5275], ["Ga", 0.4996, 0.3338, 0.5279], ["Ga", 0.6667, 0.6646, 0.5266], ["Ga", 0.8359, 0.0039, 0.527], ["Ga", 0.6665, 0.1662, 0.5284], ["Ga", 0.8304, 0.4989, 0.5262], ["Ga", 0.9999, 0.8339, 0.5278], ["Ga", 0.0002, 0.3302, 0.5267], ["N", 0.0, 0.5, 0.5138], ["N", 0.1667, 0.8333, 0.5138], ["N", 0.0, 0.0, 0.5138], ["N", 0.1667, 0.3333, 0.5138], ["N", 0.3333, 0.6667, 0.5138], ["N", 0.3333, 0.1667, 0.5138], ["N", 0.5, 0.5, 0.5138], ["N", 0.6667, 0.8333, 0.5138], ["N", 0.5, 0.0, 0.5138], ["N", 0.6667, 0.3333, 0.5138], ["N", 0.8333, 0.6667, 0.5138], ["N", 0.8333, 0.1667, 0.5138], ["Ga", 0.0, 0.5, 0.4733], ["Ga", 0.1667, 0.8333, 0.4733], ["Ga", 0.0, 0.0, 0.4733], ["Ga", 0.1667, 0.3333, 0.4733], ["Ga", 0.3333, 0.6667, 0.4733], ["Ga", 0.3333, 0.1667, 0.4733], ["Ga", 0.5, 0.5, 0.4733], ["Ga", 0.6667, 0.8333, 0.4733], ["Ga", 0.5, 0.0, 0.4733], ["Ga", 0.6667, 0.3333, 0.4733], ["Ga", 0.8333, 0.6667, 0.4733], ["Ga", 0.8333, 0.1667, 0.4733], ["N", 0.1667, 0.6667, 0.46], ["N", 0.3333, 1.0, 0.46], ["N", 0.1667, 0.1667, 0.46], ["N", 0.3333, 0.5, 0.46], ["N", 0.5, 0.8333, 0.46], ["N", 0.5, 0.3333, 0.46], ["N", 0.6667, 0.6667, 0.46], ["N", 0.8333, 1.0, 0.46], ["N", 0.6667, 0.1667, 0.46], ["N", 0.8333, 0.5, 0.46], ["N", 0.0, 0.8333, 0.46], ["N", 1.0, 0.3333, 0.46], ["Ga", 0.1667, 0.6667, 0.4195], ["Ga", 0.3333, 1.0, 0.4195], ["Ga", 0.1667, 0.1667, 0.4195], ["Ga", 0.3333, 0.5, 0.4195], ["Ga", 0.5, 0.8333, 0.4195], ["Ga", 0.5, 0.3333, 0.4195], ["Ga", 0.6667, 0.6667, 0.4195], ["Ga", 0.8333, 1.0, 0.4195], ["Ga", 0.6667, 0.1667, 0.4195], ["Ga", 0.8333, 0.5, 0.4195], ["Ga", 0.0, 0.8333, 0.4195], ["Ga", 1.0, 0.3333, 0.4195], ["N", 0.0, 0.5, 0.4063], ["N", 0.1667, 0.8333, 0.4063], ["N", 0.0, 0.0, 0.4063], ["N", 0.1667, 0.3333, 0.4063], ["N", 0.3333, 0.6667, 0.4063], ["N", 0.3333, 0.1667, 0.4063], ["N", 0.5, 0.5, 0.4063], ["N", 0.6667, 0.8333, 0.4063], ["N", 0.5, 0.0, 0.4063], ["N", 0.6667, 0.3333, 0.4063], ["N", 0.8333, 0.6667, 0.4063], ["N", 0.8333, 0.1667, 0.4063], ["Ga", 0.0, 0.5, 0.3658], ["Ga", 0.1667, 0.8333, 0.3658], ["Ga", 0.0, 0.0, 0.3658], ["Ga", 0.1667, 0.3333, 0.3658], ["Ga", 0.3333, 0.6667, 0.3658], ["Ga", 0.3333, 0.1667, 0.3658], ["Ga", 0.5, 0.5, 0.3658], ["Ga", 0.6667, 0.8333, 0.3658], ["Ga", 0.5, 0.0, 0.3658], ["Ga", 0.6667, 0.3333, 0.3658], ["Ga", 0.8333, 0.6667, 0.3658], ["Ga", 0.8333, 0.1667, 0.3658], ["N", 0.1667, 0.6667, 0.3525], ["N", 0.3333, 1.0, 0.3525], ["N", 0.1667, 0.1667, 0.3525], ["N", 0.3333, 0.5, 0.3525], ["N", 0.5, 0.8333, 0.3525], ["N", 0.5, 0.3333, 0.3525], ["N", 0.6667, 0.6667, 0.3525], ["N", 0.8333, 1.0, 0.3525], ["N", 0.6667, 0.1667, 0.3525], ["N", 0.8333, 0.5, 0.3525], ["N", 0.0, 0.8333, 0.3525], ["N", 1.0, 0.3333, 0.3525], ["H", 0.3333, 1.0, 0.3314], ["H", 0.1667, 0.1667, 0.3314], ["H", 0.3333, 0.5, 0.3314], ["H", 0.5, 0.8333, 0.3314], ["H", 0.6667, 0.6667, 0.3314], ["H", 0.6667, 0.1667, 0.3314], ["H", 0.8333, 0.5, 0.3314], ["H", 0.0, 0.8333, 0.3314], ["H", 1.0, 0.3333, 0.3314], ["Ga", 0.0037, 0.5017, 0.0066], ["Ga", 0.1728, 0.848, 0.9963], ["Ga", 0.9889, 0.9906, 0.9975], ["Ga", 0.1711, 0.3236, 0.9977], ["Ga", 0.3188, 0.6524, 0.9971], ["Ga", 0.3442, 0.1686, 0.9996], ["Ga", 0.5046, 0.5103, 0.9983], ["Ga", 0.6694, 0.8373, 0.0076], ["Ga", 0.5016, 0.9885, 0.9967], ["Ga", 0.6598, 0.3279, 0.0057], ["Ga", 0.8399, 0.6623, 0.9973], ["Ga", 0.8387, 0.1778, 0.997], ["N", 0.1661, 0.6752, 0.0128], ["N", 0.3429, 0.0, 0.0128], ["N", 0.1661, 0.1541, 0.0122], ["N", 0.3322, 0.4956, 0.0126], ["N", 0.4919, 0.8195, 0.0134], ["N", 0.5027, 0.344, 0.0143], ["N", 0.6769, 0.671, 0.0131], ["N", 0.8338, 0.0101, 0.0137], ["N", 0.665, 0.1624, 0.0121], ["N", 0.8313, 0.4934, 0.0144], ["N", 0.0007, 0.831, 0.0121], ["N", 0.0081, 0.3354, 0.0132], ["Ga", 0.1691, 0.6709, 0.0536], ["Ga", 0.3343, 0.9995, 0.0528], ["Ga", 0.1665, 0.1644, 0.0525], ["Ga", 0.3328, 0.4994, 0.0527], ["Ga", 0.4965, 0.8314, 0.0538], ["Ga", 0.4983, 0.3347, 0.0544], ["Ga", 0.6679, 0.665, 0.0538], ["Ga", 0.8362, 0.0035, 0.0541], ["Ga", 0.6662, 0.1638, 0.0533], ["Ga", 0.8329, 0.5006, 0.0549], ["Ga", 0.001, 0.8335, 0.0524], ["Ga", 0.0017, 0.3319, 0.0538], ["N", 0.0, 0.5, 0.067], ["N", 0.1667, 0.8333, 0.067], ["N", 0.0, 0.0, 0.067], ["N", 0.1667, 0.3333, 0.067], ["N", 0.3333, 0.6667, 0.067], ["N", 0.3333, 0.1667, 0.067], ["N", 0.5, 0.5, 0.067], ["N", 0.6667, 0.8333, 0.067], ["N", 0.5, 0.0, 0.067], ["N", 0.6667, 0.3333, 0.067], ["N", 0.8333, 0.6667, 0.067], ["N", 0.8333, 0.1667, 0.067], ["Ga", 0.0, 0.5, 0.1075], ["Ga", 0.1667, 0.8333, 0.1075], ["Ga", 0.0, 0.0, 0.1075], ["Ga", 0.1667, 0.3333, 0.1075], ["Ga", 0.3333, 0.6667, 0.1075], ["Ga", 0.3333, 0.1667, 0.1075], ["Ga", 0.5, 0.5, 0.1075], ["Ga", 0.6667, 0.8333, 0.1075], ["Ga", 0.5, 0.0, 0.1075], ["Ga", 0.6667, 0.3333, 0.1075], ["Ga", 0.8333, 0.6667, 0.1075], ["Ga", 0.8333, 0.1667, 0.1075], ["N", 0.1667, 0.6667, 0.1208], ["N", 0.3333, 1.0, 0.1208], ["N", 0.1667, 0.1667, 0.1208], ["N", 0.3333, 0.5, 0.1208], ["N", 0.5, 0.8333, 0.1208], ["N", 0.5, 0.3333, 0.1208], ["N", 0.6667, 0.6667, 0.1208], ["N", 0.8333, 1.0, 0.1208], ["N", 0.6667, 0.1667, 0.1208], ["N", 0.8333, 0.5, 0.1208], ["N", 0.0, 0.8333, 0.1208], ["N", 1.0, 0.3333, 0.1208], ["Ga", 0.1667, 0.6667, 0.1613], ["Ga", 0.3333, 1.0, 0.1613], ["Ga", 0.1667, 0.1667, 0.1613], ["Ga", 0.3333, 0.5, 0.1613], ["Ga", 0.5, 0.8333, 0.1613], ["Ga", 0.5, 0.3333, 0.1613], ["Ga", 0.6667, 0.6667, 0.1613], ["Ga", 0.8333, 1.0, 0.1613], ["Ga", 0.6667, 0.1667, 0.1613], ["Ga", 0.8333, 0.5, 0.1613], ["Ga", 0.0, 0.8333, 0.1613], ["Ga", 1.0, 0.3333, 0.1613], ["N", 0.0, 0.5, 0.1745], ["N", 0.1667, 0.8333, 0.1745], ["N", 0.0, 0.0, 0.1745], ["N", 0.1667, 0.3333, 0.1745], ["N", 0.3333, 0.6667, 0.1745], ["N", 0.3333, 0.1667, 0.1745], ["N", 0.5, 0.5, 0.1745], ["N", 0.6667, 0.8333, 0.1745], ["N", 0.5, 0.0, 0.1745], ["N", 0.6667, 0.3333, 0.1745], ["N", 0.8333, 0.6667, 0.1745], ["N", 0.8333, 0.1667, 0.1745], ["Ga", 0.0, 0.5, 0.2151], ["Ga", 0.1667, 0.8333, 0.2151], ["Ga", 0.0, 0.0, 0.2151], ["Ga", 0.1667, 0.3333, 0.2151], ["Ga", 0.3333, 0.6667, 0.2151], ["Ga", 0.3333, 0.1667, 0.2151], ["Ga", 0.5, 0.5, 0.2151], ["Ga", 0.6667, 0.8333, 0.2151], ["Ga", 0.5, 0.0, 0.2151], ["Ga", 0.6667, 0.3333, 0.2151], ["Ga", 0.8333, 0.6667, 0.2151], ["Ga", 0.8333, 0.1667, 0.2151], ["N", 0.1667, 0.6667, 0.2283], ["N", 0.3333, 1.0, 0.2283], ["N", 0.1667, 0.1667, 0.2283], ["N", 0.3333, 0.5, 0.2283], ["N", 0.5, 0.8333, 0.2283], ["N", 0.5, 0.3333, 0.2283], ["N", 0.6667, 0.6667, 0.2283], ["N", 0.8333, 1.0, 0.2283], ["N", 0.6667, 0.1667, 0.2283], ["N", 0.8333, 0.5, 0.2283], ["N", 0.0, 0.8333, 0.2283], ["N", 1.0, 0.3333, 0.2283], ["H", 0.3333, 1.0, 0.2494], ["H", 0.1667, 0.1667, 0.2494], ["H", 0.3333, 0.5, 0.2494], ["H", 0.5, 0.8333, 0.2494], ["H", 0.6667, 0.6667, 0.2494], ["H", 0.6667, 0.1667, 0.2494], ["H", 0.8333, 0.5, 0.2494], ["H", 0.0, 0.8333, 0.2494], ["H", 1.0, 0.3333, 0.2494], ["O", 0.1811, 0.341, 0.6192], ["O", 0.5181, 0.2294, 0.7442], ["Hf", 0.6039, 0.1409, 0.767], ["Ca", 0.8012, 0.9102, 0.6968], ["O", 0.2623, 0.1901, 0.7153], ["Ca", 0.1126, 0.6233, 0.8215], ["O", 0.8604, 0.2307, 0.9608], ["O", 0.1501, 0.2613, 0.7639], ["Ca", 0.9035, 0.2459, 0.8785], ["O", 0.984, 0.6419, 0.6706], ["O", 0.8101, 0.6077, 0.7793], ["O", 0.4489, 0.6997, 0.9104], ["Ca", 0.9053, 0.5688, 0.8825], ["O", 0.0981, 0.3569, 0.9065], ["Ca", 0.1693, 0.9548, 0.7079], ["Hf", 0.9586, 0.7899, 0.7622], ["Ca", 0.5545, 0.2439, 0.8824], ["O", 0.7723, 0.036, 0.9071], ["Ca", 0.6588, 0.8163, 0.8841], ["O", 0.1518, 0.3779, 0.6748], ["Ca", 0.6459, 0.1566, 0.6483], ["O", 0.791, 0.2285, 0.7492], ["O", 0.9627, 0.141, 0.711], ["O", 0.858, 0.2227, 0.6219], ["O", 0.3464, 0.1748, 0.6192], ["O", 0.2472, 0.6054, 0.9618], ["O", 0.1416, 0.9941, 0.6639], ["Ca", 0.4812, 0.8978, 0.702], ["O", 0.2551, 0.8003, 0.7228], ["O", 0.9059, 0.9368, 0.9631], ["O", 0.1043, 0.6624, 0.908], ["O", 0.4379, 0.436, 0.6709], ["Hf", 0.5194, 0.5972, 0.7013], ["Hf", 0.4792, 0.2182, 0.8225], ["Ca", 0.0126, 0.1704, 0.6446], ["Ca", 0.5854, 0.8286, 0.7656], ["Ca", 0.009, 0.4627, 0.9359], ["O", 0.4283, 0.0581, 0.6755], ["O", 0.319, 0.1343, 0.8499], ["O", 0.479, 0.9843, 0.6209], ["Ca", 0.7973, 0.5303, 0.824], ["O", 0.4347, 0.1987, 0.9663], ["Ca", 0.2317, 0.5017, 0.7648], ["O", 0.9104, 0.5167, 0.7227], ["O", 0.0831, 0.4247, 0.7295], ["Hf", 0.2886, 0.8536, 0.7634], ["Ca", 0.2967, 0.1783, 0.7622], ["Ca", 0.4852, 0.5256, 0.8336], ["O", 0.1756, 0.2864, 0.9616], ["Ca", 0.2528, 0.5912, 0.8795], ["Ca", 0.8886, 0.4691, 0.6377], ["Ca", 0.2311, 0.2434, 0.879], ["Hf", 0.3184, 0.4898, 0.6462], ["O", 0.5906, 0.4027, 0.8467], ["Ca", 0.6595, 0.4932, 0.9336], ["Ca", 0.6649, 0.1266, 0.9328], ["O", 0.7255, 0.6895, 0.6749], ["O", 0.4059, 0.2997, 0.912], ["Ca", 0.6416, 0.7872, 0.9424], ["Ca", 0.1329, 0.6025, 0.6997], ["O", 0.4207, 0.0422, 0.9122], ["Ca", 0.9215, 0.126, 0.759], ["Ca", 0.4849, 0.2737, 0.6994], ["O", 0.7511, 0.7079, 0.9126], ["Ca", 0.5308, 0.8203, 0.64], ["Ca", 0.3248, 0.8042, 0.9332], ["Ca", 0.485, 0.9008, 0.8257], ["O", 0.0908, 0.704, 0.7771], ["O", 0.4106, 0.0435, 0.7926], ["O", 0.7318, 0.3857, 0.6761], ["Hf", 0.3006, 0.0134, 0.6419], ["O", 0.4089, 0.6667, 0.6744], ["O", 0.6264, 0.506, 0.718], ["O", 0.9441, 0.148, 0.8391], ["O", 0.2877, 0.7665, 0.8498], ["Hf", 0.3162, 0.1127, 0.9322], ["O", 0.1306, 0.0451, 0.9127], ["Ca", 0.9246, 0.4628, 0.7651], ["O", 0.8801, 0.9071, 0.7759], ["O", 0.5006, 0.9562, 0.7471], ["Hf", 0.1671, 0.3051, 0.7144], ["O", 0.6731, 0.9867, 0.6714], ["O", 0.6696, 0.3338, 0.6193], ["O", 0.2763, 0.4311, 0.8511], ["O", 0.6926, 0.0287, 0.793], ["O", 0.6764, 0.3116, 0.7951], ["O", 0.9087, 0.4257, 0.8505], ["O", 0.1655, 0.9477, 0.7568], ["O", 0.9248, 0.7848, 0.7213], ["Ca", 0.9865, 0.1356, 0.935], ["Hf", 0.822, 0.588, 0.698], ["Ca", 0.6034, 0.4419, 0.7635], ["Ca", 0.9626, 0.8095, 0.6433], ["O", 0.5346, 0.942, 0.962], ["O", 0.3613, 0.7352, 0.7837], ["O", 0.6144, 0.7744, 0.8381], ["O", 0.3603, 0.4895, 0.7276], ["O", 0.1647, 0.8457, 0.6192], ["Ca", 0.325, 0.4701, 0.936], ["Ca", 0.1916, 0.8892, 0.8646], ["Ca", 0.1402, 0.2955, 0.8155], ["O", 0.9845, 0.7186, 0.8458], ["O", 0.945, 0.9783, 0.619], ["O", 0.4265, 0.3471, 0.7983], ["O", 0.529, 0.5583, 0.9616], ["O", 0.7575, 0.36, 0.9109], ["O", 0.3146, 0.6456, 0.6215], ["Ca", 0.9775, 0.8155, 0.9347], ["O", 0.4907, 0.5454, 0.6183], ["O", 0.8541, 0.6131, 0.962], ["Ca", 0.623, 0.4871, 0.6423], ["O", 0.585, 0.1361, 0.8436], ["Ca", 0.817, 0.9372, 0.8189], ["Ca", 0.8121, 0.242, 0.8204], ["Ca", 0.8638, 0.2969, 0.7078], ["O", 0.6056, 0.7845, 0.7211], ["O", 0.0453, 0.4159, 0.7972], ["O", 0.8309, 0.6241, 0.6175], ["O", 0.1967, 0.9019, 0.9592]]}, "definitions": "The barrier for holes is the channel's valence edge less the insulator's, and that for electrons is the insulator's conduction edge less the channel's. By our own rule, the glass's valence edge passes over one filled level for every 20 anions, which in oxides usually puts it 0.2 to 0.7 eV under the highest, and with nitrogen can put it further. Its conduction edge passes over up to as many empty levels that are spread over fewer than ten atoms.", "run_times": ["r²SCAN and HSE06 on the channel's crystal (4 atoms): 11 s on 16 vCPUs (Intel Xeon).", "melt, quench and vibrations of the glass with PET-MAD, 6 runs (110 atoms): 959 to 2,317 s each on 4 vCPUs (AMD EPYC, Intel Xeon).", "r²SCAN relaxation of the glass in the DFT code, 6 runs (110 atoms): 158 to 1,323 s each on 16 vCPUs (AMD EPYC, Intel Xeon).", "levels of the glass in the DFT code, once with HSE06 and twice with dielectric-dependent PBE0, 6 runs (110 atoms): 441 to 880 s each on 16 vCPUs (AMD EPYC, Intel Xeon).", "melt and quench of the insulator on the channel with PET-MAD, 10 runs (287 atoms): 629 to 2,311 s each on 16 vCPUs (AMD EPYC, Intel Xeon).", "r²SCAN relaxation of the stack in the DFT code, 10 runs (377 atoms): 457 to 1,131 s each on 16 vCPUs (AMD EPYC, Intel Xeon)."]}